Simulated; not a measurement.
{"formula": "PdSiTe3", "space_group": "C2/m", "property": "refractive index and optical absorption", "method": {"name": "r²SCAN+rVV10 by independent particles, moved to HSE06's gap, without excitons, local fields, phonons or spin–orbit coupling", "program": "dft", "known_error": "In our tests on 54 crystals with direct gaps over 1.2 eV, it missed the refractive index measured below the gap by 3% on average, while Abbe numbers were about a quarter too high, and absorption near the edge was often only half the measured."}, "notes": ["Local fields would lower the index and the absorption most for light polarised perpendicular to its chains. If p, d or f levels of Te form a band edge, spin–orbit coupling mixes them, which can brighten a weak or forbidden transition, though not one that parity forbids, and can shrink the spread between polarisations.", "The onsets share the error of HSE06's gap. In our tests on nine compounds of Pd, Pt or Ir without moments, none an oxide, fluoride or chloride, HSE06 missed the measured gap by 0.3 eV on average, either way.", "Coordinates of k are in the reciprocal axes of the conventional cell.", "The remaining notes are on the crystal's structure and ground state.", "Without spin–orbit coupling, a narrow gap in r²SCAN+rVV10 of a compound of Sb, Te, Hg or Tl can be too wide as well as too narrow."], "caution": "The crystal's structure or ground state is in some doubt; see the notes after the results.", "values": {"refractive_index_at_long_wavelengths": 3.37, "electronic_permittivity": 11.4, "refractive_index_at_589_nm": 4.75, "refractive_index_at_589_nm_by_polarisation": {"at 17° from a": 3.54, "at 31° from c": 4.62, "along b": 5.86}, "birefringence_at_long_wavelengths": 0.633, "birefringence_at_589_nm": 2.316, "abbe_number": null, "onset_of_direct_absorption_at_1_per_μm_eV": 1.49, "onset_above_band_gap_eV": 0.24, "onset_of_direct_absorption_at_10_per_μm_eV": 1.92, "direct_absorption_at_589_nm_per_μm": 24, "efficiency_of_an_ideal_solar_cell_0.5_μm_thick_by_direct_absorption_percent": 26.0}, "structure": {"cell": {"a": 15.757, "b": 3.89, "c": 10.029, "beta": 104.39}, "sites": [["Pd", "4i", 0.1143, 0, 0.4699], ["Si", "4i", 0.4118, 0, 0.1977], ["Te", "4i", 0.131, 0, 0.9677], ["Te", "4i", 0.3143, 0, 0.3628], ["Te", "4i", 0.424, 0, 0.7095]], "relaxed_in": "r²SCAN+rVV10", "starting_structure": "a guess, made by putting other elements into a structure that a learned potential had relaxed, and scaling its cell"}, "ground_state": {"method": "r²SCAN+rVV10", "program": "dft", "energy_above_hull_meV_per_atom": 75, "magnetic_order": "none"}, "notes_on_the_results": {"notes": ["Every transition is moved up by 0.41 eV, which makes the least direct gap 1.30 eV, as in HSE06. The band gap in HSE06 is 1.25 eV, and without phonons nothing is absorbed between the two.", "The transition across r²SCAN+rVV10's least direct gap, at the zone-boundary point k = (0, 0, 0.5), is forbidden or nearly so: its Kane energy 2|p|²/m is under 0.01 eV. The first transition at that point whose mean Kane energy is 1 eV or more lies 0.70 eV higher.", "Some polarisation reaches 1 per μm at 1.40 eV, and at 1.72 eV all of them do, a spread of 0.32 eV. The first polarisation lies at 19° from a and the last at 46° from c, 78° apart.", "Up to 8 eV, the mean ε₂, smoothed, has peaks of 19 at 2.5 eV and 12 at 4.6 eV.", "Light of 589 nm lies above the direct gap, so the index there is the real part of a complex one, which we haven't tested and which can change fast with the wavelength. The mean index doesn't rise from 656 nm to 486, where it is 4.59 and 3.80, so it has no Abbe number.", "Sunlight (AM1.5G) offers 37.6 mA/cm² above the band gap of 1.25 eV, of which a film 500 nm thick on a mirror, with no reflection at its front, absorbs 29.7 by direct transitions. With only the radiative loss of a perfect absorber with that gap, a film's efficiency would be 26.0%.", "Spin–orbit coupling, which is left out, narrows the band gap by 0.14 eV, but hardly changes the least direct one.", "The remaining notes are on the crystal's structure and ground state.", "The crystal's relaxation moved far from the starting structure."]}, "run_times": {"this_property": ["HSE06 single point with band energies (10 atoms, 60 k-points, bands at 6 k-points): 52 s on 16 vCPUs (AMD EPYC).", "HSE06 single point (10 atoms, 60 k-points): 2.1 min on 16 vCPUs (AMD EPYC).", "r²SCAN+rVV10 single point with independent-particle optics, 2 runs (10 atoms, 120 k-points): 44 s (1 k-point for the optics, 27 empty bands) and 15 min (63 empty bands) on 4 vCPUs (AMD EPYC).", "Together these used 1.9 vCPU-hours."]}}